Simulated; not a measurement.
{"material": "amorphous Nb₂O₅ on SiGe₃", "family": "amorphous insulators on silicon, germanium and other cubic channels", "design": {"channel": "SiGe3", "host": "Nb", "guest": null, "share": 0.2, "nitrogen": 0}, "what": "one periodic stack of amorphous Nb₂O₅ and SiGe₃(001), with two interfaces", "formula": "Nb34Ge64O101Si24", "method": "A stack is periodic, with two abrupt interfaces on SiGe₃(001), and has no native oxide, interlayer, hydrogen or fixed charge. The insulator has just enough extra anions to take the electrons of the faces' cut bonds. The channel is an unstrained, ordered cell of eight atoms, and not a random alloy. The insulator was melted and quenched between the faces by the learned potential PET-MAD, with every mass set to 25 u, under restraints that keep the channel whole, its back bonds free of anions, the anions apart and the film unpolarised. Then r²SCAN relaxed it for up to about eight steps at one k-point, with the channel's inner planes held, and lined up the two sides by the potentials at their atoms. The insulator's edges are medians over 6 cells of the glass alone, which PET-MAD quenched and r²SCAN relaxed. They are from PBE0 with 1/ε∞ of exact exchange, in one snapshot of PET-MAD's zero-point and 300 K vibrations. The channel's edges are HSE06's at r²SCAN's lattice, with the valence edge raised as spin–orbit coupling raises r²SCAN's. The code is our DFT code, but for the channel's lattice and spin–orbit shift and the glass's ε∞, which are VASP's.", "check_against_measurements": {"summary": "This method failed its check, against internal photoemission from one group on 12 channels and photoemission from seven groups on silicon. Between channels, a change in the insulator's conduction edge over the channel's valence edge was 0.68 eV off (root mean square), where 0.5 was allowed and predicting no change gives 0.70. A change of insulator was 0.69 eV off for electrons, against 0.64, and 0.87 for holes, against 0.92. Without silica, both were about twice as far off as predicting no change. Against internal photoemission, the conduction edges of insulators other than silica lay 0.5 eV too low on silicon, on average, and 0.5 eV too high on germanium. Barriers for holes were 0.7 eV too high on average, and Al₂O₃'s and HfO₂'s on silicon 0.9 to 2.3 eV too high. Nine of the alloy channels weren't compared, SiGe among them. The channel's gap, which the barrier for electrons subtracts, is unchecked, as are the density, the permittivity and the bonds.", "properties": {}}, "caveats": ["The potential feels no long-range field, and it sets where the ions near the interface end up, and so the interface's dipole. Melting eight pairs again in r²SCAN moved their mean barriers by up to 0.7 eV, and the standard errors leave that out.", "A stack has a gap if r²SCAN gives it over 0.3 eV at its one k-point. The others are averaged in, and the mean is unsound if they are the majority.", "By our own rule, a cell is partly crystallised if its cations' strongest Bragg peak is over half a perfect crystal's. Glassy ones have 0.15 to 0.4 of it, and some lie between.", "The hybrid's gaps of these glasses can miss those of real films by about 2 eV either way. Silica's is 9.9 eV against a measured 8.9 (Afanas'ev and Stesmans, 2000)."], "this_stack": {"electron_barrier_ev": null, "hole_barrier_ev": null, "r2scan_gap_at_one_k_point_ev": 0.027}, "mean_of_all_stacks": {"electron_barrier_ev": null, "hole_barrier_ev": null, "percent_with_a_gap": 30.0}, "partly_crystallised": false, "strongest_bragg_peak_of_the_cations": 0.222, "mean_atom_of_the_channel_faces": {"bonds_to_insulator_anions": 2.125, "bonds_to_insulator_cations": 0.062, "bonds_along_the_face": 0.0, "share_with_under_four_bonds": 0.0}, "largest_force_left_ev_angstrom": 0.053, "quench_ps": 13.8, "structure_from_learned_potential": {"lattice_angstrom": [[11.229, 0.0, 0.0], [0.0, 11.229, 0.0], [0.0, 0.0, 38.524]], "sites_fractional": [["Ge", 0.9847, 0.9668, 0.3615], ["Ge", 0.2793, 0.2706, 0.3576], ["Ge", 0.0644, 0.4843, 0.3877], ["Ge", 0.2179, 0.7378, 0.3695], ["Ge", 0.5157, 0.0293, 0.364], ["Ge", 0.7184, 0.2422, 0.3637], ["Ge", 0.4935, 0.4725, 0.3637], ["Ge", 0.7898, 0.7504, 0.363], ["Ge", 0.38, 0.1224, 0.3225], ["Ge", 0.3726, 0.628, 0.3336], ["Ge", 0.8697, 0.1235, 0.3312], ["Ge", 0.8977, 0.6006, 0.3278], ["Si", 0.1209, 0.3894, 0.3314], ["Si", 0.1223, 0.8635, 0.3246], ["Si", 0.6245, 0.3758, 0.3229], ["Si", 0.6335, 0.8739, 0.3323], ["Si", 0.2465, 0.9949, 0.2915], ["Si", 0.2488, 0.5049, 0.2943], ["Si", 0.7477, 0.9985, 0.2935], ["Si", 0.7525, 0.5031, 0.2914], ["Ge", 0.9998, 0.2537, 0.2951], ["Ge", 0.9954, 0.7432, 0.29], ["Ge", 0.502, 0.2519, 0.2885], ["Ge", 0.5018, 0.7532, 0.2953], ["Ge", 0.1264, 0.1236, 0.2551], ["Ge", 0.3736, 0.3764, 0.2551], ["Ge", 0.1264, 0.6236, 0.2551], ["Ge", 0.3736, 0.8764, 0.2551], ["Ge", 0.6264, 0.1236, 0.2551], ["Ge", 0.8736, 0.3764, 0.2551], ["Ge", 0.6264, 0.6236, 0.2551], ["Ge", 0.8736, 0.8764, 0.2551], ["Ge", 0.0014, 0.9986, 0.2178], ["Ge", 0.2486, 0.2514, 0.2178], ["Ge", 0.0014, 0.4986, 0.2178], ["Ge", 0.2486, 0.7514, 0.2178], ["Ge", 0.5014, 0.9986, 0.2178], ["Ge", 0.7486, 0.2514, 0.2178], ["Ge", 0.5014, 0.4986, 0.2178], ["Ge", 0.7486, 0.7514, 0.2178], ["Ge", 0.3736, 0.1236, 0.1814], ["Ge", 0.3736, 0.6236, 0.1814], ["Ge", 0.8736, 0.1236, 0.1814], ["Ge", 0.8736, 0.6236, 0.1814], ["Si", 0.1264, 0.3764, 0.1814], ["Si", 0.1264, 0.8764, 0.1814], ["Si", 0.6264, 0.3764, 0.1814], ["Si", 0.6264, 0.8764, 0.1814], ["Si", 0.2486, 0.9986, 0.1457], ["Si", 0.2486, 0.4986, 0.1457], ["Si", 0.7486, 0.9986, 0.1457], ["Si", 0.7486, 0.4986, 0.1457], ["Ge", 0.0014, 0.2514, 0.1457], ["Ge", 0.0014, 0.7514, 0.1457], ["Ge", 0.5014, 0.2514, 0.1457], ["Ge", 0.5014, 0.7514, 0.1457], ["Ge", 0.1264, 0.1236, 0.1093], ["Ge", 0.3736, 0.3764, 0.1093], ["Ge", 0.1264, 0.6236, 0.1093], ["Ge", 0.3736, 0.8764, 0.1093], ["Ge", 0.6264, 0.1236, 0.1093], ["Ge", 0.8736, 0.3764, 0.1093], ["Ge", 0.6264, 0.6236, 0.1093], ["Ge", 0.8736, 0.8764, 0.1093], ["Ge", 0.9989, 0.0038, 0.0717], ["Ge", 0.2489, 0.2512, 0.0719], ["Ge", 0.0019, 0.5032, 0.0724], ["Ge", 0.2479, 0.7516, 0.0728], ["Ge", 0.5054, 0.0005, 0.071], ["Ge", 0.7465, 0.2526, 0.0717], ["Ge", 0.4983, 0.5056, 0.0716], ["Ge", 0.7474, 0.7527, 0.0708], ["Ge", 0.3792, 0.1292, 0.0355], ["Ge", 0.366, 0.6262, 0.0351], ["Ge", 0.8549, 0.1105, 0.0353], ["Ge", 0.8802, 0.6296, 0.0353], ["Si", 0.1261, 0.38, 0.037], ["Si", 0.1363, 0.8853, 0.0378], ["Si", 0.6312, 0.3906, 0.0365], ["Si", 0.6335, 0.8836, 0.0331], ["Si", 0.2698, 0.9918, 0.0013], ["Si", 0.2663, 0.4774, 0.0004], ["Si", 0.7811, 0.9462, 0.9896], ["Si", 0.7782, 0.4865, 0.0012], ["Ge", 0.9735, 0.2668, 0.0068], ["Ge", 0.006, 0.7711, 0.0008], ["Ge", 0.4883, 0.282, 0.0017], ["Ge", 0.4722, 0.7783, 0.0011], ["O", 0.7339, 0.199, 0.871], ["O", 0.2632, 0.7129, 0.9158], ["O", 0.4477, 0.7858, 0.8557], ["O", 0.0629, 0.2862, 0.8471], ["O", 0.4345, 0.3287, 0.7837], ["O", 0.5556, 0.7038, 0.7012], ["O", 0.1979, 0.1632, 0.7999], ["Nb", 0.7516, 0.5018, 0.4141], ["Nb", 0.197, 0.5158, 0.835], ["O", 0.3489, 0.3206, 0.4571], ["Nb", 0.6942, 0.9502, 0.9236], ["O", 0.544, 0.4502, 0.8372], ["Nb", 0.3401, 0.4103, 0.7484], ["O", 0.8898, 0.0847, 0.8396], ["O", 0.2912, 0.9084, 0.82], ["O", 0.7598, 0.3371, 0.3983], ["Nb", 0.9364, 0.3802, 0.7771], ["O", 0.2379, 0.1877, 0.3956], ["O", 0.918, 0.9024, 0.995], ["O", 0.5799, 0.9916, 0.8467], ["Nb", 0.7485, 0.877, 0.7656], ["Nb", 0.5894, 0.6078, 0.5832], ["Nb", 0.9726, 0.2513, 0.7048], ["Nb", 0.214, 0.2691, 0.4446], ["O", 0.0416, 0.9777, 0.9208], ["O", 0.5801, 0.7572, 0.5771], ["O", 0.877, 0.5326, 0.7632], ["O", 0.7449, 0.6667, 0.4001], ["O", 0.0492, 0.6565, 0.7385], ["O", 0.7491, 0.5197, 0.7022], ["O", 0.2869, 0.3582, 0.8422], ["O", 0.0641, 0.3056, 0.6649], ["O", 0.4916, 0.6072, 0.8945], ["O", 0.4303, 0.5486, 0.5824], ["Nb", 0.9865, 0.9875, 0.8733], ["O", 0.768, 0.9636, 0.7239], ["Nb", 0.3005, 0.4424, 0.5937], ["O", 0.6626, 0.6905, 0.847], ["Nb", 0.6821, 0.6376, 0.6768], ["O", 0.3679, 0.9348, 0.8989], ["O", 0.6863, 0.5453, 0.5467], ["O", 0.2293, 0.0806, 0.4528], ["O", 0.3787, 0.1353, 0.845], ["Nb", 0.4794, 0.6924, 0.7485], ["O", 0.7434, 0.5009, 0.463], ["Nb", 0.0005, 0.6623, 0.7865], ["Nb", 0.7395, 0.1343, 0.7293], ["O", 0.0474, 0.8388, 0.785], ["Nb", 0.8108, 0.7644, 0.8551], ["O", 0.6028, 0.2034, 0.8183], ["O", 0.9824, 0.83, 0.862], ["O", 0.3381, 0.5895, 0.8406], ["O", 0.8417, 0.2732, 0.745], ["Nb", 0.8274, 0.5174, 0.92], ["O", 0.1908, 0.4099, 0.5575], ["Nb", 0.106, 0.432, 0.5142], ["O", 0.7692, 0.8893, 0.8177], ["O", 0.4725, 0.7187, 0.9584], ["O", 0.0381, 0.234, 0.9654], ["O", 0.5385, 0.2582, 0.959], ["O", 0.3676, 0.3809, 0.9919], ["O", 0.8013, 0.9301, 0.886], ["O", 0.1599, 0.6746, 0.8076], ["O", 0.0165, 0.598, 0.6719], ["Nb", 0.1355, 0.615, 0.9291], ["O", 0.9822, 0.5181, 0.9347], ["Nb", 0.715, 0.0754, 0.8305], ["O", 0.8409, 0.1736, 0.6876], ["O", 0.7512, 0.3165, 0.5172], ["O", 0.6512, 0.5901, 0.6303], ["O", 0.1297, 0.0432, 0.856], ["O", 0.2074, 0.2, 0.9023], ["Nb", 0.7785, 0.4634, 0.5112], ["O", 0.7166, 0.3776, 0.9214], ["O", 0.1745, 0.5473, 0.494], ["O", 0.9631, 0.1714, 0.8995], ["Nb", 0.12, 0.463, 0.6733], ["Nb", 0.4734, 0.2946, 0.83], ["O", 0.8678, 0.3767, 0.9933], ["O", 0.2507, 0.4739, 0.7807], ["O", 0.9209, 0.5041, 0.4057], ["O", 0.3281, 0.7558, 0.7535], ["O", 0.8472, 0.7494, 0.7573], ["O", 0.8867, 0.6681, 0.824], ["Nb", 0.9151, 0.6023, 0.7124], ["Nb", 0.6082, 0.2526, 0.9144], ["O", 0.1162, 0.2944, 0.4864], ["O", 0.2237, 0.9798, 0.7537], ["O", 0.8152, 0.6649, 0.8976], ["O", 0.7674, 0.0542, 0.9612], ["O", 0.0651, 0.1173, 0.7156], ["O", 0.3668, 0.8936, 0.9896], ["Nb", 0.2128, 0.8434, 0.7828], ["O", 0.7354, 0.0662, 0.7802], ["O", 0.208, 0.4988, 0.6325], ["O", 0.4087, 0.0078, 0.3974], ["O", 0.1346, 0.5491, 0.8794], ["O", 0.5945, 0.8238, 0.7599], ["O", 0.1381, 0.3951, 0.419], ["O", 0.8787, 0.4217, 0.8789], ["O", 0.9423, 0.4828, 0.5215], ["O", 0.9772, 0.4324, 0.7114], ["Nb", 0.4131, 0.9542, 0.8548], ["O", 0.4512, 0.5289, 0.7348], ["O", 0.8842, 0.8639, 0.381], ["O", 0.2427, 0.8379, 0.4048], ["O", 0.5951, 0.0807, 0.9154], ["O", 0.2329, 0.4579, 0.7071], ["O", 0.0626, 0.2852, 0.7571], ["O", 0.5113, 0.6416, 0.7928], ["O", 0.3861, 0.3662, 0.3775], ["Nb", 0.183, 0.1465, 0.7522], ["O", 0.5963, 0.1734, 0.7206], ["Nb", 0.896, 0.2686, 0.8638], ["Nb", 0.1054, 0.1287, 0.9338], ["Nb", 0.513, 0.6131, 0.8429], ["O", 0.2078, 0.0576, 0.9685], ["O", 0.8216, 0.7218, 0.6847], ["O", 0.7508, 0.5522, 0.9646], ["Nb", 0.2059, 0.2015, 0.8493], ["O", 0.8573, 0.3165, 0.8139], ["O", 0.6156, 0.1372, 0.3817], ["O", 0.061, 0.7282, 0.9583], ["O", 0.124, 0.6304, 0.389], ["O", 0.7205, 0.8446, 0.9634], ["O", 0.2982, 0.2412, 0.7336], ["O", 0.5822, 0.8402, 0.9097], ["O", 0.0404, 0.4923, 0.8053], ["O", 0.3629, 0.3124, 0.607], ["Nb", 0.2425, 0.0096, 0.4106], ["O", 0.5844, 0.4983, 0.4003], ["Nb", 0.4348, 0.7499, 0.9115], ["O", 0.4959, 0.2964, 0.8838], ["O", 0.0795, 0.0157, 0.3953], ["O", 0.2143, 0.526, 0.963]]}, "structure_after_r2scan": {"lattice_angstrom": [[11.229, 0.0, 0.0], [0.0, 11.229, 0.0], [0.0, 0.0, 38.524]], "sites_fractional": [["Ge", 0.988, 0.9678, 0.3596], ["Ge", 0.2848, 0.2693, 0.3571], ["Ge", 0.068, 0.4807, 0.3864], ["Ge", 0.219, 0.7357, 0.3678], ["Ge", 0.5188, 0.0281, 0.3622], ["Ge", 0.72, 0.2418, 0.3619], ["Ge", 0.4964, 0.4725, 0.3609], ["Ge", 0.7928, 0.7523, 0.3627], ["Ge", 0.3809, 0.1203, 0.3215], ["Ge", 0.3753, 0.6287, 0.333], ["Ge", 0.8722, 0.1241, 0.3308], ["Ge", 0.896, 0.6018, 0.3272], ["Si", 0.1251, 0.3849, 0.3309], ["Si", 0.1227, 0.8616, 0.3237], ["Si", 0.6265, 0.3743, 0.3215], ["Si", 0.6354, 0.8728, 0.3316], ["Si", 0.2461, 0.9937, 0.2908], ["Si", 0.2502, 0.5048, 0.2941], ["Si", 0.7494, 0.9991, 0.2933], ["Si", 0.7532, 0.5034, 0.2906], ["Ge", 0.0011, 0.2533, 0.2943], ["Ge", 0.9951, 0.7423, 0.2894], ["Ge", 0.5021, 0.2514, 0.2878], ["Ge", 0.5031, 0.7535, 0.2945], ["Ge", 0.1264, 0.1236, 0.2551], ["Ge", 0.3736, 0.3764, 0.2551], ["Ge", 0.1264, 0.6236, 0.2551], ["Ge", 0.3736, 0.8764, 0.2551], ["Ge", 0.6264, 0.1236, 0.2551], ["Ge", 0.8736, 0.3764, 0.2551], ["Ge", 0.6264, 0.6236, 0.2551], ["Ge", 0.8736, 0.8764, 0.2551], ["Ge", 0.0014, 0.9986, 0.2178], ["Ge", 0.2486, 0.2514, 0.2178], ["Ge", 0.0014, 0.4986, 0.2178], ["Ge", 0.2486, 0.7514, 0.2178], ["Ge", 0.5014, 0.9986, 0.2178], ["Ge", 0.7486, 0.2514, 0.2178], ["Ge", 0.5014, 0.4986, 0.2178], ["Ge", 0.7486, 0.7514, 0.2178], ["Ge", 0.3736, 0.1236, 0.1814], ["Ge", 0.3736, 0.6236, 0.1814], ["Ge", 0.8736, 0.1236, 0.1814], ["Ge", 0.8736, 0.6236, 0.1814], ["Si", 0.1264, 0.3764, 0.1814], ["Si", 0.1264, 0.8764, 0.1814], ["Si", 0.6264, 0.3764, 0.1814], ["Si", 0.6264, 0.8764, 0.1814], ["Si", 0.2486, 0.9986, 0.1457], ["Si", 0.2486, 0.4986, 0.1457], ["Si", 0.7486, 0.9986, 0.1457], ["Si", 0.7486, 0.4986, 0.1457], ["Ge", 0.0014, 0.2514, 0.1457], ["Ge", 0.0014, 0.7514, 0.1457], ["Ge", 0.5014, 0.2514, 0.1457], ["Ge", 0.5014, 0.7514, 0.1457], ["Ge", 0.1264, 0.1236, 0.1093], ["Ge", 0.3736, 0.3764, 0.1093], ["Ge", 0.1264, 0.6236, 0.1093], ["Ge", 0.3736, 0.8764, 0.1093], ["Ge", 0.6264, 0.1236, 0.1093], ["Ge", 0.8736, 0.3764, 0.1093], ["Ge", 0.6264, 0.6236, 0.1093], ["Ge", 0.8736, 0.8764, 0.1093], ["Ge", 0.9976, 0.0029, 0.0716], ["Ge", 0.2488, 0.2493, 0.0725], ["Ge", 0.0023, 0.5011, 0.0724], ["Ge", 0.2478, 0.7495, 0.0731], ["Ge", 0.5046, 0.9987, 0.071], ["Ge", 0.7489, 0.2483, 0.0717], ["Ge", 0.499, 0.5025, 0.0719], ["Ge", 0.7474, 0.7505, 0.071], ["Ge", 0.3728, 0.1232, 0.0353], ["Ge", 0.3609, 0.6182, 0.0352], ["Ge", 0.8512, 0.1031, 0.0335], ["Ge", 0.8757, 0.6225, 0.0348], ["Si", 0.1228, 0.3725, 0.037], ["Si", 0.1311, 0.8786, 0.0378], ["Si", 0.6279, 0.3813, 0.0366], ["Si", 0.629, 0.8764, 0.0328], ["Si", 0.267, 0.9799, 0.0018], ["Si", 0.2627, 0.4672, 0.0011], ["Si", 0.7702, 0.9368, 0.9894], ["Si", 0.7752, 0.4742, 0.002], ["Ge", 0.9707, 0.2592, 0.0072], ["Ge", 0.9985, 0.7655, 0.0013], ["Ge", 0.482, 0.2749, 0.0028], ["Ge", 0.4671, 0.7679, 0.0018], ["O", 0.7233, 0.1702, 0.8737], ["O", 0.2491, 0.6863, 0.9128], ["O", 0.4344, 0.7538, 0.8539], ["O", 0.0517, 0.2637, 0.8464], ["O", 0.4198, 0.2884, 0.7841], ["O", 0.5588, 0.6567, 0.7047], ["O", 0.1743, 0.1233, 0.8016], ["Nb", 0.7545, 0.501, 0.4124], ["Nb", 0.1781, 0.4832, 0.8337], ["O", 0.3392, 0.32, 0.4602], ["Nb", 0.6765, 0.9269, 0.9237], ["O", 0.5254, 0.4186, 0.8385], ["Nb", 0.3249, 0.3628, 0.7488], ["O", 0.8788, 0.0573, 0.8399], ["O", 0.2729, 0.8723, 0.8199], ["O", 0.7612, 0.3363, 0.3965], ["Nb", 0.9189, 0.3486, 0.7771], ["O", 0.249, 0.1851, 0.3953], ["O", 0.9087, 0.8917, 0.9913], ["O", 0.5605, 0.9642, 0.8472], ["Nb", 0.7181, 0.8508, 0.7669], ["Nb", 0.56, 0.5768, 0.5822], ["Nb", 0.9484, 0.2022, 0.7073], ["Nb", 0.2122, 0.2615, 0.4436], ["O", 0.0248, 0.9541, 0.9225], ["O", 0.5142, 0.7182, 0.5742], ["O", 0.8636, 0.5005, 0.7581], ["O", 0.7528, 0.6672, 0.3998], ["O", 0.0259, 0.6301, 0.734], ["O", 0.7468, 0.4719, 0.6937], ["O", 0.2751, 0.3243, 0.8417], ["O", 0.0506, 0.2343, 0.6679], ["O", 0.4764, 0.5784, 0.8948], ["O", 0.4212, 0.4801, 0.5842], ["Nb", 0.972, 0.961, 0.875], ["O", 0.7281, 0.9368, 0.7246], ["Nb", 0.2801, 0.3825, 0.5849], ["O", 0.6479, 0.6579, 0.8446], ["Nb", 0.6775, 0.6024, 0.6753], ["O", 0.3519, 0.9011, 0.8986], ["O", 0.6597, 0.5311, 0.5446], ["O", 0.2322, 0.0747, 0.4518], ["O", 0.3604, 0.1042, 0.8447], ["Nb", 0.4649, 0.6479, 0.7493], ["O", 0.7394, 0.4962, 0.4614], ["Nb", 0.9724, 0.6332, 0.7841], ["Nb", 0.7084, 0.1076, 0.7319], ["O", 0.0309, 0.8035, 0.7826], ["Nb", 0.791, 0.74, 0.8555], ["O", 0.5902, 0.1744, 0.8216], ["O", 0.9621, 0.8019, 0.8646], ["O", 0.3222, 0.5553, 0.8367], ["O", 0.8165, 0.2429, 0.7459], ["Nb", 0.8093, 0.4942, 0.9208], ["O", 0.1689, 0.4146, 0.5497], ["Nb", 0.0624, 0.4083, 0.5099], ["O", 0.7489, 0.8632, 0.8191], ["O", 0.4553, 0.702, 0.9586], ["O", 0.0292, 0.2166, 0.9648], ["O", 0.5282, 0.2374, 0.9601], ["O", 0.3673, 0.3773, 0.9899], ["O", 0.78, 0.9108, 0.8842], ["O", 0.1395, 0.638, 0.8048], ["O", 0.0182, 0.5361, 0.6666], ["Nb", 0.1207, 0.5958, 0.9303], ["O", 0.9694, 0.5055, 0.9324], ["Nb", 0.701, 0.0442, 0.8333], ["O", 0.8118, 0.1358, 0.6895], ["O", 0.6682, 0.3034, 0.5082], ["O", 0.6351, 0.5795, 0.6283], ["O", 0.1167, 0.0103, 0.8576], ["O", 0.1947, 0.1733, 0.9022], ["Nb", 0.7367, 0.4379, 0.5084], ["O", 0.6974, 0.3588, 0.9206], ["O", 0.088, 0.5327, 0.4859], ["O", 0.9537, 0.1455, 0.8992], ["Nb", 0.1129, 0.3922, 0.6706], ["Nb", 0.4573, 0.2637, 0.8317], ["O", 0.8671, 0.3687, 0.991], ["O", 0.228, 0.428, 0.7788], ["O", 0.9242, 0.4985, 0.4042], ["O", 0.3136, 0.7144, 0.7542], ["O", 0.8224, 0.7293, 0.7621], ["O", 0.8753, 0.6454, 0.8243], ["Nb", 0.9168, 0.5528, 0.706], ["Nb", 0.594, 0.2254, 0.9159], ["O", 0.0968, 0.277, 0.4819], ["O", 0.2095, 0.9392, 0.7538], ["O", 0.7899, 0.6369, 0.8971], ["O", 0.7497, 0.039, 0.9591], ["O", 0.025, 0.0656, 0.7235], ["O", 0.3675, 0.8867, 0.9891], ["Nb", 0.198, 0.8003, 0.7831], ["O", 0.7124, 0.0376, 0.7819], ["O", 0.1976, 0.4009, 0.6288], ["O", 0.413, 0.0019, 0.3956], ["O", 0.1235, 0.5206, 0.8771], ["O", 0.5664, 0.7916, 0.7618], ["O", 0.1423, 0.3889, 0.4169], ["O", 0.868, 0.3915, 0.8807], ["O", 0.896, 0.4102, 0.5226], ["O", 0.97, 0.3825, 0.7095], ["Nb", 0.3954, 0.9214, 0.8543], ["O", 0.428, 0.487, 0.7339], ["O", 0.8888, 0.8651, 0.3798], ["O", 0.2447, 0.8345, 0.4033], ["O", 0.5716, 0.0537, 0.916], ["O", 0.2249, 0.401, 0.7038], ["O", 0.0396, 0.2482, 0.7586], ["O", 0.5028, 0.5959, 0.792], ["O", 0.3917, 0.3656, 0.376], ["Nb", 0.1605, 0.1007, 0.7549], ["O", 0.5673, 0.1551, 0.7232], ["Nb", 0.8831, 0.2418, 0.864], ["Nb", 0.0928, 0.1052, 0.9353], ["Nb", 0.4955, 0.5836, 0.8443], ["O", 0.2012, 0.0387, 0.968], ["O", 0.8211, 0.6811, 0.6838], ["O", 0.7409, 0.5362, 0.9649], ["Nb", 0.1911, 0.1719, 0.8511], ["O", 0.8392, 0.2888, 0.8146], ["O", 0.6153, 0.1385, 0.3796], ["O", 0.0562, 0.7117, 0.959], ["O", 0.1265, 0.6273, 0.3871], ["O", 0.7107, 0.8286, 0.9631], ["O", 0.2731, 0.1947, 0.7346], ["O", 0.5686, 0.8124, 0.9085], ["O", 0.0171, 0.4634, 0.8035], ["O", 0.3221, 0.2377, 0.5818], ["Nb", 0.2477, 0.0054, 0.4094], ["O", 0.5902, 0.5021, 0.3967], ["Nb", 0.4197, 0.7242, 0.9122], ["O", 0.4801, 0.2642, 0.8853], ["O", 0.0877, 0.0188, 0.3921], ["O", 0.203, 0.5097, 0.9636]]}, "definitions": "The barrier for holes is the channel's valence edge less the insulator's, and that for electrons is the insulator's conduction edge less the channel's. By our own rule, the glass's valence edge passes over one filled level for every 20 anions, which in oxides usually puts it 0.2 to 0.7 eV under the highest, and with nitrogen can put it further. Its conduction edge passes over up to as many empty levels that are spread over fewer than ten atoms.", "notes_on_the_results": {"why_null": "Most of this design's stacks have no gap, so charge can cross their interfaces and pin the line-up. The mean barriers are left null, as are those of each stack with no gap."}, "run_times": ["r²SCAN and HSE06 on the channel's crystal in our DFT code (8 atoms): 227 s on 16 vCPUs (AMD EPYC).", "melt, quench and vibrations of the glass with PET-MAD, 6 runs (98 atoms): 1,696 to 1,790 s each on 4 vCPUs (Intel Xeon).", "r²SCAN relaxation of the glass in our DFT code, 6 runs (98 atoms): 217 to 749 s each on 16 vCPUs (AMD EPYC, Intel Xeon).", "levels of the glass in our DFT code, once with HSE06 and twice with dielectric-dependent PBE0, 6 runs (98 atoms): 242 to 459 s each on 16 vCPUs (AMD EPYC).", "melt and quench of the insulator on the channel with PET-MAD, 10 runs (223 atoms): 656 to 1,384 s each on 16 vCPUs (AMD EPYC, Intel Xeon).", "r²SCAN relaxation of the stack in our DFT code, 10 runs (223 atoms): 254 to 726 s each on 16 vCPUs (AMD EPYC, Intel Xeon)."]}